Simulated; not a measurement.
{"formula": "Ba2Pu2O7", "space_group": "Imma", "property": "Bader charges", "method": {"name": "r²SCAN+U (U = 1 eV on Pu), with Bader's analysis of the density", "program": "our DFT code", "known_error": "In our tests on over 100 crystals, our DFT code's and VASP's mean charges of an element differed by 0.01 e in the median, and by about 0.3 e at most, in perchlorates, where our DFT code's match a calculation with all the electrons."}, "notes": ["A Bader charge is not an oxidation state: in a salt it's usually smaller, and in an alloy it also counts how the atoms share the space.", "Our own script averages the atoms' charges, and gives any maximum of the density on a bond between two like atoms of a non-metal or metalloid to those atoms.", "The values leave out spin–orbit coupling.", "The remaining notes are on the crystal's structure and ground state.", "r²SCAN+U can choose the wrong magnetic order, or give one to a crystal that really has none."], "caution": "The crystal's structure or ground state is in some doubt; see the notes after the results.", "values": {"mean_charges_e": {"Ba": 1.61, "Pu": 2.62, "O": -1.21}, "mean_basin_volumes_Å3": {"Ba": 24.5, "Pu": 15.0, "O": 15.4}}, "structure": {"cell": {"a": 8.15, "b": 11.232, "c": 8.161}, "sites": [["Ba", "4a", 0, 0, 0], ["Ba", "4c", 0.25, 0.25, 0.25], ["Pu", "4b", 0, 0, 0.5], ["Pu", "4d", 0.25, 0.25, 0.75], ["O", "4e", 0, 0.25, 0.8407], ["O", "8h", 0, 0.0931, 0.2863], ["O", "16j", 0.2061, 0.1189, 0.5664]], "relaxed_in": "r²SCAN+U (U = 1 eV on Pu)", "starting_structure": "a calculated one from the Alexandria database"}, "ground_state": {"method": "r²SCAN+U", "program": "our DFT code", "energy_above_hull_meV_per_atom": 7, "magnetic_order": "ferromagnetic"}, "notes_on_the_results": {"notes": ["The remaining notes are on the crystal's structure and ground state.", "The ground state's moments on plutonium are the spins alone, without the orbital moments that spin–orbit coupling brings. The real moments on plutonium, and their order, may be quite different, or they may vanish."]}, "run_times": {"this_property": ["Our DFT code, r²SCAN+U single point with Bader charges (22 atoms, 128 k-points, spin-polarised): 36 s on 16 vCPUs (AMD EPYC)."]}}